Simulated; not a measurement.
{"formula": "Fe2VTe4", "space_group": "C2/m", "property": "magnetic moments under pressure", "method": {"name": "r²SCAN, from cells of slightly less and more volume with the shape and atoms relaxed, at 0 K", "program": "dft", "known_error": "In our tests of r²SCAN on three strongly magnetic metals, the net moment's fall with pressure was within 12% of the measured one in two of them, but three times too small in YFe₂, and in 29 crystals whose d ln m/d ln V was 1 or more, another meta-GGA found no magnetic order in half, and typically differed by a factor of two in the rest."}, "notes": ["The values leave out spin–orbit coupling.", "The remaining notes are on the crystal's structure and ground state.", "r²SCAN can give a metal moments that are too large, or that the real one lacks, and can choose the wrong order."], "caution": "Some of these results are doubtful; see the notes after them.", "values": {"log_moment_slope_with_log_volume": 0.19, "hydrostatic_bulk_modulus_GPa": null}, "structure": {"cell": {"a": 16.49, "b": 3.707, "c": 7.823, "beta": 130.48}, "sites": [["Fe", "4i", 0.2278, 0, 0.3306], ["V", "2a", 0, 0, 0], ["Te", "4i", 0.1194, 0, 0.47], ["Te", "4i", 0.3755, 0, 0.0069]], "relaxed_in": "r²SCAN", "starting_structure": "a guess, made by putting other elements into a known structure and scaling its cell"}, "ground_state": {"method": "r²SCAN", "program": "dft", "energy_above_hull_meV_per_atom": 70, "magnetic_order": "antiferromagnetic"}, "notes_on_the_results": {"notes": ["With 2% less and more volume (steps of 0.02 in ln V), and the shape and atoms relaxed, in the same magnetic order, the pressure changes by +0.38 and −0.28 GPa, which is a bulk modulus of 16.6 GPa. Each 1% of volume changes a by 0.62%, b by 0.12% and c by 0.72%, and the angles too. Since layers, chains and molecules are too easily squeezed without dispersion forces, that modulus can't be trusted, and nor can a slope per GPa, so neither counts as a result.", "The integral of the spin density's size, which is 1.36 μB per atom, changes by −0.40% when squeezed and by +0.36% when stretched, so d ln m/d ln V is 0.19.", "The remaining notes are on the crystal's structure and ground state.", "The crystal's relaxation moved far from the starting structure.", "In its magnetic order, a distortion strains the crystal by up to 0.2% and shifts atoms by up to 0.09 Å, which is averaged out in the structure that is given."]}, "run_times": {"this_property": ["r²SCAN relaxation in a fixed cell, 11 runs (14 atoms, 280 k-points, spin-polarised): from 39 s (2 steps) to 3.2 min (5 steps) on 16 vCPUs, summing to 22 min."]}}